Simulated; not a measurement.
{"material": "amorphous Al₆₁Zr₃₉ oxide", "nominal_atomic_percent": {"Al": 22.63, "O": 62.89, "Zr": 14.47}, "how_its_cells_were_made": "The learned potential PET-MAD-S 1.6 cooled 6 melts of about 97 atoms (starting temperature 3300 to 3900 K) at 72 to 86 K/ps, with its pressure corrected to DFT's, to 45% of their starting temperature, and then to 300 K in a few ps. VASP, in r²SCAN+rVV10 without spin, then relaxed each glass's atoms and volume at 0 K. Springs kept the hot anions from pairing. So fast a quench leaves more disorder than a real glass has, and the composition may really crystallise or unmix.", "cell": "Number 2 of 6. One cell's values scatter about the glass's.", "atoms_in_the_cell": {"Al": 22, "O": 61, "Zr": 14}, "structure": {"method": "A learned potential's quench, last relaxed in r²SCAN+rVV10 by our DFT code.", "cubic_cell_side_angstrom": 10.294, "positions_angstrom": {"Al": [[6.87, 0.82, 7.77], [7.11, 0.52, 3.77], [8.64, 3.79, 1.04], [7.13, 8.57, 6.49], [5.95, 2.48, 0.06], [3.07, 8.89, 4.76], [2.91, 6.36, 6.92], [6.97, 6.73, 0.95], [5.78, 5.55, 5.8], [10.28, 9.08, 5.18], [2.31, 2.08, 7.63], [9.65, 0.74, 7.0], [8.59, 9.04, 1.68], [0.76, 4.15, 2.17], [4.7, 0.66, 2.28], [8.71, 8.83, 9.15], [9.53, 1.52, 3.59], [1.19, 8.94, 2.29], [2.04, 1.83, 3.0], [4.29, 9.39, 7.11], [7.86, 6.09, 8.23], [5.16, 5.37, 8.85]], "O": [[3.38, 0.83, 3.43], [2.19, 5.33, 1.7], [1.38, 4.47, 9.71], [8.08, 7.72, 7.74], [9.6, 0.44, 5.21], [5.39, 7.19, 1.6], [5.7, 1.83, 3.37], [3.82, 5.89, 9.9], [3.76, 7.77, 3.61], [9.67, 2.8, 2.17], [7.51, 5.18, 1.66], [1.99, 7.88, 1.04], [2.57, 5.65, 5.33], [5.18, 3.78, 9.5], [0.77, 2.23, 4.16], [0.03, 8.1, 9.34], [7.62, 7.58, 2.68], [7.85, 4.91, 4.29], [9.23, 10.16, 0.24], [7.12, 9.46, 4.95], [2.94, 2.38, 9.25], [9.45, 7.56, 4.95], [5.65, 3.77, 5.17], [10.0, 8.04, 2.16], [4.63, 4.36, 2.01], [5.97, 9.8, 2.73], [8.38, 2.14, 7.42], [3.87, 8.74, 8.94], [0.48, 5.01, 3.72], [0.59, 1.64, 7.96], [4.5, 1.9, 0.95], [5.95, 1.13, 9.25], [3.16, 0.39, 7.68], [7.96, 2.18, 4.22], [7.12, 2.82, 1.25], [9.73, 3.93, 6.19], [4.54, 5.7, 7.21], [1.81, 2.77, 1.48], [5.99, 9.5, 7.47], [2.8, 2.27, 5.96], [2.9, 3.53, 3.78], [9.4, 2.89, 9.95], [1.43, 8.98, 4.12], [3.06, 8.15, 6.47], [6.18, 7.29, 5.72], [1.75, 3.91, 7.34], [5.38, 5.81, 3.97], [1.87, 6.78, 8.29], [0.98, 0.43, 2.17], [7.07, 5.01, 7.05], [9.37, 5.5, 8.89], [1.72, 0.02, 9.85], [8.4, 10.11, 7.91], [0.48, 9.42, 6.86], [4.33, 9.98, 5.39], [8.56, 0.17, 2.78], [6.6, 6.15, 9.49], [4.0, 9.75, 1.11], [9.89, 5.21, 1.28], [7.81, 8.17, 0.27], [6.12, 1.67, 6.39]], "Zr": [[3.79, 0.56, 9.71], [5.9, 7.99, 3.72], [10.2, 3.75, 8.22], [7.69, 3.3, 5.91], [4.53, 1.86, 5.11], [0.28, 1.28, 0.35], [6.36, 3.96, 3.02], [3.27, 3.94, 0.35], [9.14, 6.29, 3.49], [0.76, 6.29, 10.21], [1.39, 3.86, 5.31], [1.65, 8.84, 8.34], [3.44, 5.49, 3.37], [3.9, 7.79, 0.48]]}}, "density": {"method": "The volume that VASP's r²SCAN+rVV10 gave after the learned potential's quench.", "known_error": "It was 4% from the measured density (root mean square) in 45 oxide glasses and dense films.", "g_per_cm3": 4.33}, "thermal_conductivity": {"method": "Calculated by the harmonic theory of Allen and Feldman, in r²SCAN+rVV10 without spin, by our plane-wave PAW DFT code. That relaxed the cell's atoms again at its volume, to 0.003 eV/Å, and found its force constants by perturbation theory, at 500 eV and Γ. They were interpolated to 4×4×4 wavevectors, with the long-ranged forces of the Born charges. A mode's diffusivity sums its couplings to the others by the heat flux, and we gave that sum's delta function a Gaussian's standard deviation of 1.4 meV, which is four spacings of the lower half of the modes. The modes have Bose–Einstein statistics, and the structure is frozen at every temperature. Anharmonicity, the long free paths of sound waves, any electrons' heat and a film's interfaces are left out.", "known_error": "It usually reads low, and it failed its check on films. For about 55 bulk oxide glasses at room temperature, it gave a median 0.8 of the measured value, and 0.65 to 1.1 for eight in ten. About a quarter of those were measured as diffusivities, which we multiplied by our own heat capacities. For 19 oxide and nitride films the median was 0.8 too, but that range was 0.5 to 1.6, and it predicted the changes between one laboratory's films no better than assuming none. In–Zn and In–Ga–Zn oxides read 0.45 to 0.75, and no oxide of Hf or Zr could be checked. Other temperatures are nearly unchecked, and the cold values can be much lower still, as Si₃N₄'s was at 100 K.", "at_300_k_w_per_m_k": 1.25, "along_x_y_and_z_at_300_k_w_per_m_k": [1.28, 1.15, 1.31], "by_temperature_w_per_m_k": {"100 K": 0.506, "150 K": 0.78, "200 K": 0.988, "250 K": 1.14, "300 K": 1.25, "400 K": 1.39, "500 K": 1.47, "600 K": 1.51}}, "dielectric_response": {"method": "Perturbation theory in r²SCAN+rVV10 by our DFT code, on a shifted 2×2×2 mesh, with the ions' part from the harmonic modes at Γ. One soft mode can dominate that part in a cell.", "known_error": "These weren't themselves checked against measurements. In 356 oxide cells both constants were a median 2% above those of a method in VASP, whose static constant erred by about 25% against measured oxides. That one was 1.6 to 1.8 times too high for five of nine films with much La or Zr, and only 0.4 to 0.6 of the four highest measured constants, those of Nb₂O₅, SrTa₂O₆, LaLuO₃ and a bismuth borate.", "electronic_dielectric_constant": 3.69, "static_dielectric_constant": 14.7, "mean_born_charges_e": {"Al": 2.95, "O": -2.16, "Zr": 4.78}}, "run_times": ["r²SCAN+rVV10 relaxation, perturbation theory with a field and Allen–Feldman sums in our DFT code (97 atoms): 384 s on 16 vCPUs (AMD EPYC)."]}